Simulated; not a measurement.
{"formula": "KSnS3", "space_group": "P-1", "property": "orbital make-up of the electronic states", "method": {"name": "r²SCAN+rVV10, with Löwdin's projections of the states", "program": "our DFT code", "known_error": "In our tests on 61 crystals, our DFT code and VASP agreed within 0.05 eV on a centre and 1 point on a share nine times in ten, but another choice of orbitals often changes a share by 10 to 60% of itself, and typically moves a centre by 0.1 eV, or by 0.3 for an early metal's d and 0.7 for a metal's p."}, "notes": ["Our DFT code projects the states on free atoms' orbitals, made orthogonal by Löwdin's method, and our own script averages over energy, so counts and shares are approximate.", "A shell's centre is the mean energy of the middle 80% of its filled states, over all its element's atoms, and its marks are the means around their 10% and 90% points. Its count includes its share of the bonds, so a formally empty shell has one too.", "Energies are from the valence-band top, and states are counted down to −17 eV. A shell may have gaps between its marks, so its centre is a mean and needn't be a level. Weight in a distant band can pull a mark far out, and the centre too.", "The shares of the highest filled and the lowest empty state are means over any states that are degenerate with them. Those within 0.3 eV can differ, since a flatter band nearby can outweigh that state.", "The rest of the states lies in shells that aren't named, such as most elements' outer s, or in no orbital, as between the atoms. Most metals' empty p shells aren't projected on, so their neighbours' counts and shares take in part of that weight.", "These states are calculated without spin–orbit coupling, which would split Sn 5p.", "The remaining notes are on the crystal's structure and ground state.", "The gap in r²SCAN+rVV10 is typically 20 to 30% too narrow, by our tests."], "values": {"filled_shells": {"K 3p": {"electrons_per_atom": 6.0, "centre_eV": -13.22, "lower_mark_eV": -13.4, "upper_mark_eV": -13.0}, "Sn 5s": {"electrons_per_atom": 1.2, "centre_eV": -8.09, "lower_mark_eV": -13.5, "upper_mark_eV": -5.2}, "Sn 5p": {"electrons_per_atom": 2.0, "centre_eV": null, "lower_mark_eV": null, "upper_mark_eV": -2.1}, "S 3p": {"electrons_per_atom": 4.7, "centre_eV": -2.31, "lower_mark_eV": -5.5, "upper_mark_eV": -0.6}}, "shares_within_0.3_eV_of_the_valence_band_top_percent": {"S 3p": 96, "Sn 5p": 1, "the rest": 3}, "shares_within_0.3_eV_of_the_conduction_band_bottom_percent": {"S 3p": 50, "Sn 5s": 35, "Sn 5p": 6, "the rest": 9}, "shares_of_the_highest_filled_state_percent": {"S 3p": 97, "Sn 5p": 1, "the rest": 2}, "shares_of_the_lowest_empty_state_percent": {"S 3p": 54, "Sn 5s": 37, "Sn 5p": 1, "the rest": 8}}, "structure": {"cell": {"a": 6.615, "b": 6.269, "c": 7.836, "alpha": 91.68, "beta": 117.06, "gamma": 111.08}, "sites": [["K", "2i", 0.2453, 0.1768, 0.3622], ["Sn", "2i", 0.2261, 0.5326, 0.9228], ["S", "2i", 0.1683, 0.6396, 0.6025], ["S", "2i", 0.248, 0.6817, 0.2245], ["S", "2i", 0.3132, 0.1886, 0.9467]], "relaxed_in": "r²SCAN+rVV10", "starting_structure": "a calculated one, made by putting other elements into a structure from the Materials Project or the Crystallography Open Database and relaxing it with the learned potential PET-OMat"}, "ground_state": {"method": "r²SCAN+rVV10", "program": "our DFT code", "energy_above_hull_meV_per_atom": 22, "magnetic_order": "none"}, "notes_on_the_results": {"notes": ["Part of Sn 5p lies far down, among the s bands, which pull its lower mark down to −12.8 eV, and can pull its centre too, which comes out at −5.85 eV, so neither is given as a value.", "The highest energy at which K 3p holds most of the states is −12.97 eV, with no empty range between that and the next filled states."]}, "run_times": {"this_property": ["Our DFT code, r²SCAN+rVV10 single point with density of states (10 atoms, 100 k-points, 800-point k-mesh for the density of states): 56 s on 16 vCPUs (Intel Xeon)."]}}